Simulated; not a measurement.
{"series": "Permittivity and gap: perovskite ATiO₃ with 2 Pb for A in 8 formula units, with its cations in a quasi-random order, stress-free", "what_changes": "A", "about": "These values are gathered from the members' own records, and the series may have further members that aren't given here. A pair of members is compared in the methods that have both. The methods disagree on it if two put it in opposite orders, each by more than any stated margin, and it's otherwise too close to tell if one is within that margin. Signs are counted likewise. A percentage is null where the mean size is within the margin. Agreement between methods doesn't show that they're right.", "quantities": [{"quantity": "1000 over the mean static permittivity", "methods_and_checks": [{"for": ["Ba"], "about": "DFT in VASP at 0 K, in small ordered cells, from structures that the learned potential PET-MAD proposed. Each functional has its own relaxations. A ferroelectric cell's permittivity is that of one frozen domain. So a dopant or strain that makes it more polar can lower it here, and yet raise it at room temperature, by bringing the Curie point nearer. No such permittivity has a check against measurements. Of the checks against measurements that bear on such cells, r²SCAN+rVV10 passed 2 and missed 3, as the members' records say. It missed the check of changes with doping and alloying. A doped cell is one arrangement in one shape of cell, either of which can decide the sign of a change."}, {"for": ["Ca"], "about": "DFT in VASP at 0 K, in small ordered cells, from structures that the learned potential PET-MAD proposed. Each functional has its own relaxations. A ferroelectric cell's permittivity is that of one frozen domain. So a dopant or strain that makes it more polar can lower it here, and yet raise it at room temperature, by bringing the Curie point nearer. No such permittivity has a check against measurements. Of the checks against measurements that bear on such cells, r²SCAN+rVV10 passed 2 and missed 3, as the members' records say. It missed the check of changes with doping and alloying. A doped cell is one arrangement in one shape of cell, either of which can decide the sign of a change. Undoped CaTiO₃'s permittivity in r²SCAN+rVV10 is about 290 to 590 along its axes, against a measured 170 at room temperature (quoted by Železný and others)."}, {"for": ["Sr"], "about": "DFT in VASP at 0 K, in small ordered cells, from structures that the learned potential PET-MAD proposed. Each functional has its own relaxations. A ferroelectric cell's permittivity is that of one frozen domain. So a dopant or strain that makes it more polar can lower it here, and yet raise it at room temperature, by bringing the Curie point nearer. No such permittivity has a check against measurements. Of the checks against measurements that bear on such cells, r²SCAN+rVV10 passed 2 and missed 3, as the members' records say. It missed the check of changes with doping and alloying. A doped cell is one arrangement in one shape of cell, either of which can decide the sign of a change. Undoped SrTiO₃ is slightly ferroelectric here in r²SCAN+rVV10 and PBEsol, but not in the LDA, so a change that undoes this can raise its permittivity. The real crystal isn't polar even when cold, because of its ions' quantum motion, which is left out here."}], "members": [{"member": "Ba", "note": "As the cell repeats, its added Pb atoms form endless rows of sites under 4 Å apart. By formal charges, its ions' shifts give a polarisation in µC/cm² of 28.9 in r²SCAN+rVV10, 28.1 in PBEsol and 22.7 in the LDA. Its own record lists a doubt.", "r²SCAN+rVV10": 8.4, "PBEsol": 8.3, "LDA": 4.9}, {"member": "Ca", "note": "As the cell repeats, its added Pb atoms form endless rows of sites under 4 Å apart. Its own record lists a doubt."}, {"member": "Sr", "note": "As the cell repeats, its added Pb atoms form endless rows of sites under 4 Å apart. By formal charges, its ions' shifts give a polarisation in µC/cm² of 20.1 in r²SCAN+rVV10, 21.7 in PBEsol and 15.7 in the LDA. Its own record lists a doubt.", "LDA": 2.4}]}, {"quantity": "the permittivity between fields of ±1 MV/cm along the most polarisable axis", "methods_and_checks": ["DFT in VASP at 0 K, in small ordered cells, from structures that the learned potential PET-MAD proposed. Each functional has its own relaxations. Of the checks against measurements that bear on such cells, r²SCAN+rVV10 passed none and missed 1, as the members' records say. A doped cell is one arrangement in one shape of cell, either of which can decide the sign of a change."], "members": [{"member": "Ba", "note": "As the cell repeats, its added Pb atoms form endless rows of sites under 4 Å apart. The field switches it in every functional. Its own record lists a doubt.", "r²SCAN+rVV10": 253.0, "PBEsol": 264.0, "LDA": 258.0}, {"member": "Ca", "note": "As the cell repeats, its added Pb atoms form endless rows of sites under 4 Å apart. Its own record lists a doubt."}, {"member": "Sr", "note": "As the cell repeats, its added Pb atoms form endless rows of sites under 4 Å apart. Its own record lists a doubt.", "r²SCAN+rVV10": 266.0, "PBEsol": 262.0, "LDA": 255.0}]}, {"quantity": "the gap, in eV", "methods_and_checks": ["DFT in VASP at 0 K, in small ordered cells, from structures that the learned potential PET-MAD proposed. Each functional has its own relaxations, but for the hybrids and any G₀W₀, which are on the r²SCAN+rVV10 structures. Of the checks against measurements that bear on such cells, HSE06 passed 1 and missed none, as the members' records say. A doped cell is one arrangement in one shape of cell, either of which can decide the sign of a change."], "members": [{"member": "Ba", "note": "As the cell repeats, its added Pb atoms form endless rows of sites under 4 Å apart. Its own record lists a doubt.", "r²SCAN+rVV10": 2.52, "PBEsol": 2.14, "LDA": 1.96, "HSE06": 3.64, "dielectric-dependent hybrid": 3.55}, {"member": "Ca", "note": "As the cell repeats, its added Pb atoms form endless rows of sites under 4 Å apart. Its own record lists a doubt.", "r²SCAN+rVV10": 2.41, "PBEsol": 2.05, "LDA": 1.95, "HSE06": 3.38, "dielectric-dependent hybrid": 3.38}, {"member": "Sr", "note": "As the cell repeats, its added Pb atoms form endless rows of sites under 4 Å apart. Its own record lists a doubt.", "r²SCAN+rVV10": 2.45, "PBEsol": 2.11, "LDA": 2.02, "HSE06": 3.56, "dielectric-dependent hybrid": 3.44}], "agreement": {"margin": 0.02, "all methods": {"on_each_member's_sign": {"agree": 3, "disagree": 0}, "on_each_pair's_order": {"agree": 1, "disagree": 1, "too_close_to_tell": 1}}, "PBEsol against r²SCAN+rVV10": {"on_each_member's_sign": {"agree": 3, "disagree": 0}, "on_each_pair's_order": {"agree": 3, "disagree": 0}, "mean_difference": -0.36, "mean_absolute_difference_as_percent_of_the_mean_size": 14.6, "mean_absolute_difference_in_changes_between_members_as_percent_of_their_mean_size": 36.4}, "LDA against r²SCAN+rVV10": {"on_each_member's_sign": {"agree": 3, "disagree": 0}, "on_each_pair's_order": {"agree": 1, "disagree": 1, "too_close_to_tell": 1}, "mean_difference": -0.483, "mean_absolute_difference_as_percent_of_the_mean_size": 19.6, "mean_absolute_difference_in_changes_between_members_as_percent_of_their_mean_size": 118.2}, "HSE06 against r²SCAN+rVV10": {"on_each_member's_sign": {"agree": 3, "disagree": 0}, "on_each_pair's_order": {"agree": 3, "disagree": 0}, "mean_difference": 1.07, "mean_absolute_difference_as_percent_of_the_mean_size": 43.4, "mean_absolute_difference_in_changes_between_members_as_percent_of_their_mean_size": 136.4}, "dielectric-dependent hybrid against r²SCAN+rVV10": {"on_each_member's_sign": {"agree": 3, "disagree": 0}, "on_each_pair's_order": {"agree": 3, "disagree": 0}, "mean_difference": 0.997, "mean_absolute_difference_as_percent_of_the_mean_size": 40.5, "mean_absolute_difference_in_changes_between_members_as_percent_of_their_mean_size": 54.5}}}]}